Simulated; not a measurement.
{"material": "amorphous SiO₂/largely crystalline HfO₂ with an oxide layer of 75% Te and 25% La", "family": "dipole layers between amorphous silica and largely crystalline hafnia", "design": {"dopant": "Te", "codopant": "La", "share": 25}, "added_cations_1e14_per_cm2": {"La": 1.81, "Te": 5.44}, "method": "Learned potentials made this structure. NEP89 quenched the two films, and PET-MAD relaxed them, and then, with every mass set to 25 u, melted the middle of the stack at 5000 K, held it at 3200 K for 4.5 ps, cooled it to 1400 K in 9 ps and then to 100 K, and relaxed it. r²SCAN at 500 eV (PAW, Γ point, dipole correction) then relaxed it for up to 12 steps, towards 0.12 eV/Å. Atoms tagged 0 stayed where the potentials put them, and those tagged 2 moved as one body. The undoped stacks' and crystalline oxides' values were calculated beforehand in the DFT code, with the same PAW files. A threshold shift is the vacuum step of a blank, which is the same stack with a layer of HfO₂, less this stack's.", "check_against_measurements": "This method missed its check: for six elements, differences between mean shifts were 0.32 V off, where 0.25 was allowed and predicting no change gives 0.44. That supports a large change's direction, and not its size. The other quantities are unchecked. No measured shift was compared for Te.", "limits": "There is no silicon channel, gate metal or fixed charge, and the layer was put at the interface by hand. The potentials have no explicit long-range electrostatics. PET-MAD's energies favour large dipoles more than r²SCAN's do, so it probably exaggerates differences between layers. The slab's free faces can set its gap. The melt's height is fixed by an assumed volume for each oxide, which the added thickness mostly repeats.", "note": "This is one small glass. Its step scatters from glass to glass by 0.6 to 1.2 V, depending on the layer, so only the mean of many is a prediction. A state's shares are as the DFT code divides it among the atoms, and another division would give other shares.", "zero_of_the_shifts": "The blank only adds HfO₂ to HfO₂, which should shift nothing, yet its vacuum step lies 0.26 ± 0.05 V from that of the stack with no layer, for an unknown cause. So the zero of these shifts is unsure by about that much, and those from the blank were mostly more negative than the measured ones.", "threshold_shift_of_all_cells_V": {"mean": -0.716, "standard_error": 0.081, "cells": 128, "mean_from_the_stack_with_no_layer": -0.451}, "r2SCAN": {"vacuum_step_hafnia_less_silica_eV": -1.392, "slab_gap_eV": 3.392, "highest_filled_state_shares": {"O": 0.76, "Si": 0.02, "Hf": 0.01, "Te": 0.2, "La": 0.01}, "lowest_empty_state_shares": {"O": 0.43, "Si": 0.01, "Hf": 0.01, "Te": 0.54, "La": 0.01}, "threshold_shift_V": -0.466, "largest_force_left_eV_per_angstrom": 0.095, "dopants": {"La": {"effective_coordination_number": 6.35, "oxygen_bond_angstrom": 2.44, "share_of_its_oxygens_on_Si": 0.15, "share_of_its_oxygens_on_Hf": 0.54}, "Te": {"effective_coordination_number": 3.27, "oxygen_bond_angstrom": 1.926, "share_of_its_oxygens_on_Si": 0.53, "share_of_its_oxygens_on_Hf": 0.16}}, "Si_O_Si_bridges": 41, "oxygens_on_one_Si": 14, "O_O_bonds": 0}, "structure_from_the_learned_potentials": {"cell_angstrom": [10.5, 10.5, 30.0], "elements": "O O Si O Si O O O O O Si Si O O O O O O O Si O O Si O O O O O Si O O O O Si O Si O Si O O Si O O O Si O O O Si O Si Si Si Si Si O O O O O O O O O Si Si Si Si O Si O Si Hf O O O Hf Hf O O O O O O Hf Hf O O O O O O O O O O O O O O O Hf Hf O O Hf Hf O O Hf Hf O O O Hf O O Hf Hf Hf O Hf O O O O O Hf O O Hf Hf O Hf O O O O Hf Hf O O Hf Hf O O Te Te O O La Te O O Te O La Te O O O O Te O O O O", "tags": "00010011011110000011101100110101000001010110010010111111110011111000000011221221212122212111122122222211211112222122112211212112221121111212111211111111111111111111111", "positions_angstrom": [[3.497, 2.172, 6.287], [4.709, 10.22, 8.614], [0.591, 2.062, 8.649], [7.352, 2.514, 9.257], [2.102, 1.363, 6.297], [1.678, 7.81, 5.189], [0.74, 2.098, 10.25], [4.018, 4.773, 12.788], [9.574, 1.588, 8.305], [8.593, 0.598, 10.594], [6.848, 3.949, 9.738], [8.515, 5.705, 11.553], [5.552, 3.955, 10.705], [1.025, 2.388, 5.632], [9.637, 4.157, 6.38], [4.038, 8.484, 5.841], [7.383, 0.137, 8.256], [5.687, 0.768, 6.447], [2.967, 6.668, 15.104], [4.105, 4.492, 11.206], [9.59, 6.521, 10.637], [10.448, 8.305, 8.922], [4.486, 1.008, 9.554], [8.086, 4.438, 10.664], [1.365, 6.654, 7.57], [8.922, 6.267, 8.001], [7.76, 7.989, 9.572], [2.421, 7.94, 9.836], [2.509, 8.99, 5.947], [7.229, 9.198, 11.81], [2.26, 10.498, 5.422], [3.002, 0.928, 10.141], [4.19, 7.248, 8.218], [8.236, 1.189, 9.124], [9.948, 6.637, 5.654], [6.011, 10.142, 7.588], [7.526, 5.428, 5.96], [3.929, 7.295, 9.792], [5.747, 3.474, 6.362], [4.647, 10.185, 13.048], [4.978, 2.168, 6.902], [7.151, 6.598, 11.734], [9.139, 5.269, 12.989], [4.911, 2.234, 8.545], [9.001, 5.64, 6.509], [5.203, 8.01, 10.538], [5.216, 6.1, 6.322], [1.629, 1.094, 7.846], [2.161, 2.0, 11.01], [0.963, 3.523, 8.009], [1.618, 6.16, 15.848], [9.2, 7.282, 9.236], [5.422, 0.968, 12.476], [4.431, 0.707, 15.903], [6.793, 7.954, 10.895], [3.771, 5.823, 10.385], [7.724, 6.708, 14.809], [2.941, 3.414, 10.874], [6.573, 4.87, 8.415], [2.074, 9.091, 7.5], [7.02, 1.059, 12.778], [5.438, 0.994, 10.852], [1.436, 6.863, 17.285], [4.749, 2.33, 13.085], [8.052, 0.065, 12.014], [6.244, 4.941, 6.808], [4.938, 7.596, 6.85], [1.471, 7.997, 8.495], [6.199, 8.6, 7.122], [1.042, 6.544, 5.971], [1.518, 5.007, 5.687], [0.704, 3.779, 6.407], [9.747, 9.132, 20.679], [2.869, 10.431, 19.193], [6.363, 6.497, 22.995], [9.863, 3.974, 22.806], [6.345, 3.83, 20.666], [8.113, 5.382, 23.288], [8.109, 9.261, 24.741], [8.105, 10.434, 21.136], [6.363, 3.973, 22.804], [8.077, 2.623, 21.022], [2.863, 6.497, 22.997], [4.641, 2.611, 20.906], [4.612, 5.383, 23.287], [1.111, 0.134, 23.273], [8.116, 6.822, 24.808], [8.809, 1.99, 14.884], [9.862, 1.254, 22.987], [1.096, 2.511, 20.788], [9.781, 10.423, 19.147], [1.264, 1.833, 17.318], [6.393, 10.474, 19.13], [4.61, 9.262, 24.745], [4.613, 6.822, 24.811], [2.953, 2.428, 19.132], [6.36, 9.225, 22.792], [4.611, 4.008, 24.757], [9.863, 6.5, 22.986], [4.611, 1.566, 24.802], [9.863, 9.228, 22.79], [6.364, 7.972, 24.378], [4.668, 1.209, 19.425], [4.673, 10.44, 21.128], [2.863, 9.223, 22.791], [8.075, 1.271, 19.556], [9.868, 3.715, 20.668], [6.411, 2.459, 19.075], [3.975, 3.568, 15.594], [1.112, 5.382, 23.286], [9.863, 7.97, 24.373], [1.113, 4.008, 24.758], [1.112, 1.566, 24.804], [9.712, 2.379, 19.085], [2.863, 7.971, 24.378], [2.862, 1.249, 22.986], [6.53, 5.219, 19.223], [2.986, 9.141, 20.69], [9.863, 2.716, 24.386], [6.362, 2.715, 24.384], [8.796, 9.912, 15.886], [1.031, 1.176, 19.216], [8.111, 4.008, 24.76], [8.186, 5.132, 21.169], [2.861, 3.973, 22.802], [4.514, 5.105, 21.055], [1.082, 10.092, 21.086], [4.611, 0.133, 23.272], [1.108, 6.821, 24.808], [6.362, 1.25, 22.99], [8.234, 6.378, 19.489], [2.87, 3.777, 20.687], [8.112, 1.566, 24.806], [1.035, 6.208, 19.113], [1.154, 5.098, 21.061], [8.033, 7.883, 20.919], [5.605, 6.632, 16.704], [1.111, 9.261, 24.744], [2.65, 3.203, 17.214], [8.112, 0.136, 23.272], [4.747, 7.996, 20.558], [6.794, 7.853, 18.738], [6.406, 9.062, 20.588], [2.862, 2.715, 24.382], [1.535, 4.546, 16.131], [4.313, 1.435, 17.316], [9.158, 5.495, 14.932], [3.065, 2.812, 13.897], [2.674, 4.797, 18.753], [5.211, 7.705, 13.838], [4.558, 6.448, 18.911], [7.298, 2.182, 16.105], [9.331, 10.344, 13.01], [2.356, 7.468, 19.885], [9.883, 0.349, 14.788], [4.336, 9.562, 15.816], [5.227, 5.502, 14.64], [3.761, 8.769, 14.099], [10.09, 7.558, 19.539], [0.25, 6.573, 14.917], [2.025, 1.567, 12.548], [5.945, 1.082, 15.305], [7.153, 7.738, 16.734], [6.93, 3.821, 15.393], [9.821, 5.036, 19.127], [8.463, 6.495, 17.308], [3.152, 1.166, 14.971]]}, "structure_after_r2SCAN": {"cell_angstrom": [10.5, 10.5, 30.0], "elements": "O O Si O Si O O O O O Si Si O O O O O O O Si O O Si O O O O O Si O O O O Si O Si O Si O O Si O O O Si O O O Si O Si Si Si Si Si O O O O O O O O O Si Si Si Si O Si O Si Hf O O O Hf Hf O O O O O O Hf Hf O O O O O O O O O O O O O O O Hf Hf O O Hf Hf O O Hf Hf O O O Hf O O Hf Hf Hf O Hf O O O O O Hf O O Hf Hf O Hf O O O O Hf Hf O O Hf Hf O O Te Te O O La Te O O Te O La Te O O O O Te O O O O", "tags": "00010011011110000011101100110101000001010110010010111111110011111000000011221221212122212111122122222211211112222122112211212112221121111212111211111111111111111111111", "positions_angstrom": [[3.497, 2.172, 6.287], [4.709, 10.22, 8.614], [0.591, 2.062, 8.649], [7.369, 2.524, 9.272], [2.102, 1.363, 6.297], [1.678, 7.81, 5.189], [0.765, 2.11, 10.248], [4.045, 4.808, 12.773], [9.574, 1.588, 8.305], [8.634, 0.585, 10.572], [6.868, 3.964, 9.743], [8.541, 5.731, 11.559], [5.563, 3.986, 10.688], [1.025, 2.388, 5.632], [9.637, 4.157, 6.38], [4.038, 8.484, 5.841], [7.383, 0.137, 8.256], [5.687, 0.768, 6.447], [3.151, 6.878, 15.06], [4.12, 4.533, 11.176], [9.6, 6.536, 10.626], [10.448, 8.305, 8.922], [4.501, 1.013, 9.555], [8.094, 4.456, 10.688], [1.365, 6.654, 7.57], [8.922, 6.267, 8.001], [7.763, 7.993, 9.573], [2.429, 7.971, 9.829], [2.509, 8.99, 5.947], [7.282, 9.213, 11.827], [2.26, 10.498, 5.422], [3.037, 0.958, 10.185], [4.19, 7.248, 8.218], [8.236, 1.189, 9.124], [9.948, 6.637, 5.654], [6.011, 10.142, 7.588], [7.526, 5.428, 5.96], [3.946, 7.353, 9.793], [5.747, 3.474, 6.362], [4.686, 10.313, 13.014], [4.978, 2.168, 6.902], [7.164, 6.618, 11.749], [9.21, 5.331, 12.984], [4.911, 2.234, 8.545], [9.001, 5.64, 6.509], [5.227, 8.063, 10.535], [5.216, 6.1, 6.322], [1.629, 1.094, 7.846], [2.19, 2.065, 11.011], [0.963, 3.523, 8.009], [1.781, 6.375, 15.773], [9.2, 7.289, 9.229], [5.49, 1.068, 12.429], [4.668, 0.934, 15.868], [6.813, 7.983, 10.908], [3.808, 5.895, 10.411], [7.959, 6.939, 14.733], [2.956, 3.481, 10.797], [6.573, 4.87, 8.415], [2.074, 9.091, 7.5], [7.088, 1.12, 12.727], [5.506, 1.014, 10.808], [1.548, 7.155, 17.16], [4.81, 2.438, 12.986], [8.103, 0.086, 12.005], [6.244, 4.941, 6.808], [4.938, 7.596, 6.85], [1.471, 7.997, 8.495], [6.199, 8.6, 7.122], [1.042, 6.544, 5.971], [1.518, 5.007, 5.687], [0.704, 3.779, 6.407], [10.053, 9.43, 20.605], [3.189, 10.721, 19.117], [6.679, 6.792, 22.917], [10.179, 4.269, 22.727], [6.654, 4.119, 20.594], [8.428, 5.677, 23.209], [8.424, 9.556, 24.662], [8.413, 10.73, 21.056], [6.678, 4.268, 22.725], [8.387, 2.92, 20.951], [3.178, 6.791, 22.918], [4.949, 2.907, 20.839], [4.928, 5.678, 23.209], [1.427, 0.429, 23.194], [8.431, 7.117, 24.729], [8.976, 2.232, 14.622], [10.177, 1.548, 22.909], [1.411, 2.81, 20.732], [10.09, 10.707, 19.076], [1.556, 2.1, 17.271], [6.701, 10.769, 19.047], [4.926, 9.557, 24.666], [4.928, 7.116, 24.732], [3.254, 2.725, 19.073], [6.675, 9.52, 22.713], [4.926, 4.303, 24.678], [10.178, 6.794, 22.907], [4.926, 1.861, 24.723], [10.178, 9.523, 22.711], [6.679, 8.266, 24.299], [4.976, 1.506, 19.359], [4.979, 10.736, 21.047], [3.178, 9.518, 22.712], [8.387, 1.575, 19.485], [10.178, 4.018, 20.591], [6.72, 2.757, 19.005], [4.174, 3.808, 15.489], [1.427, 5.677, 23.208], [10.178, 8.265, 24.294], [1.429, 4.303, 24.68], [1.427, 1.86, 24.725], [10.031, 2.67, 19.032], [3.178, 8.266, 24.3], [3.177, 1.544, 22.907], [6.846, 5.508, 19.16], [3.297, 9.429, 20.608], [10.178, 3.01, 24.307], [6.678, 3.01, 24.305], [8.947, 10.342, 15.874], [1.338, 1.455, 19.174], [8.426, 4.303, 24.681], [8.508, 5.435, 21.088], [3.176, 4.267, 22.724], [4.826, 5.402, 20.977], [1.396, 10.392, 21.001], [4.926, 0.428, 23.193], [1.423, 7.116, 24.729], [6.677, 1.544, 22.911], [8.544, 6.673, 19.403], [3.176, 4.08, 20.614], [8.427, 1.861, 24.727], [1.336, 6.506, 19.02], [1.466, 5.402, 20.976], [8.33, 8.183, 20.821], [5.876, 6.845, 16.604], [1.426, 9.556, 24.665], [2.917, 3.472, 17.16], [8.428, 0.431, 23.194], [5.058, 8.296, 20.492], [7.073, 8.134, 18.63], [6.712, 9.364, 20.506], [3.178, 3.01, 24.303], [1.739, 4.78, 16.112], [4.619, 1.712, 17.259], [9.332, 5.678, 14.898], [3.185, 2.99, 13.867], [2.98, 5.104, 18.659], [5.312, 7.918, 13.817], [4.866, 6.726, 18.862], [7.532, 2.405, 15.937], [9.39, 10.386, 13.0], [2.682, 7.783, 19.733], [10.037, 0.6, 14.655], [4.581, 9.783, 15.822], [5.399, 5.706, 14.534], [3.879, 8.97, 14.17], [10.405, 7.839, 19.506], [0.44, 6.714, 14.778], [2.083, 1.724, 12.569], [6.151, 1.309, 15.208], [7.389, 7.98, 16.633], [7.122, 4.035, 15.226], [10.124, 5.328, 19.038], [8.734, 6.785, 17.212], [3.368, 1.362, 14.97]]}, "run_times": ["melt and quench of 2 cells with the learned potential PET-MAD, 64 runs (167 atoms): 2,096 to 5,328 s each on 4 vCPUs (AMD EPYC, Intel Xeon).", "r²SCAN relaxation, 128 runs (167 atoms): 142 to 1,165 s each on 16 vCPUs (AMD EPYC, Intel Xeon).", "HSE06 single point, 4 runs (167 atoms): 651 to 1,505 s each on 16 vCPUs (AMD EPYC, Intel Xeon)."]}